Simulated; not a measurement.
{"formula": "Ba5CaGa4", "space_group": "C2/m", "property": "Bader charges", "method": {"name": "r²SCAN, with Bader's analysis of the density", "program": "our DFT code", "known_error": "In our tests on over 100 crystals, our DFT code's and VASP's mean charges of an element differed by 0.01 e in the median, and by about 0.3 e at most, in perchlorates, where our DFT code's match a calculation with all the electrons."}, "notes": ["Sites are numbered by element in the order of the structure's list, and are given only where an element's atoms differ by 0.05 e or more.", "A Bader charge is not an oxidation state: in a salt it's usually smaller, and in an alloy it also counts how the atoms share the space.", "Our own script averages the atoms' charges, and gives any maximum of the density on a bond between two like atoms of a non-metal or metalloid to those atoms.", "Electrons between the atoms, as in an electride, count as an atom's unless the density has a maximum there."], "caution": "The crystal's structure or ground state is in some doubt; see the notes after the results.", "values": {"mean_charges_e": {"Ba": 0.9, "Ca": 1.24, "Ga": -1.34}, "charges_of_unlike_sites_e": {"Ba1": null, "Ba2": null, "Ba3": null, "Ga1": -1.4, "Ga2": -1.28}, "mean_basin_volumes_Å3": {"Ba": 42.9, "Ca": 17.5, "Ga": 40.4}, "electrons_outside_the_atoms_per_formula_unit": null}, "structure": {"cell": {"a": 21.5, "b": 4.55, "c": 8.964, "beta": 112.12}, "sites": [["Ba", "2a", 0, 0, 0], ["Ba", "4i", 0.3085, 0, 0.8994], ["Ba", "4i", 0.3543, 0, 0.4665], ["Ca", "2c", 0, 0, 0.5], ["Ga", "4i", 0.124, 0, 0.8106], ["Ga", "4i", 0.4541, 0, 0.2418]], "relaxed_in": "r²SCAN", "starting_structure": "a calculated one from the Alexandria database"}, "ground_state": {"method": "r²SCAN", "program": "our DFT code", "energy_above_hull_meV_per_atom": null, "magnetic_order": "antiferromagnetic"}, "notes_on_the_results": {"notes": ["The density has maxima away from the nuclei, whose electrons belong to no atom.", "Some maxima of the density away from the nuclei are so faint that a small change of the density could remove them, so we give no value for the electrons outside the atoms or the charges of Ba's sites. Summed over a formula unit's atoms, the charges equal the number of those electrons, so the mean charges share that doubt.", "The basins leave out 3% of the cell, where the density is under 0.001 electrons per bohr³ or belongs to no atom.", "The remaining notes are on the crystal's structure and ground state.", "Only some starts reach its moments, and DFT often gives such a metal moments that the real one lacks, so this one's may not be real."]}, "run_times": {"this_property": ["Our DFT code, r²SCAN single point with Bader charges (10 atoms, 240 k-points, spin-polarised): 4.0 min on 16 vCPUs (Intel Xeon)."]}}